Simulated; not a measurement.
{"formula": "Ca2CuRhN2", "space_group": "Pmmm", "property": "band gap", "method": {"name": "HSE06, without phonons or spin–orbit coupling", "program": "dft", "known_error": "In our tests HSE06 closed several narrow gaps, of up to 0.3 eV, and an optical one of 0.75 eV. A zero can also be false where the real crystal has a lower symmetry."}, "notes": ["The calculation keeps the crystal's symmetry, so it could miss a gap that needs orbitals or charges to order, or atoms to pair."], "values": {"band_gap_eV": 0.0}, "structure": {"cell": {"a": 3.677, "b": 3.706, "c": 6.947}, "sites": [["Ca", "2q", 0, 0, 0.245], ["Cu", "1f", 0.5, 0.5, 0], ["Rh", "1h", 0.5, 0.5, 0.5], ["N", "1d", 0.5, 0, 0.5], ["N", "1e", 0, 0.5, 0]], "relaxed_in": "r²SCAN", "starting_structure": "a calculated one from the Open Quantum Materials Database"}, "ground_state": {"method": "r²SCAN", "program": "dft", "energy_above_hull_meV_per_atom": 15, "band_gap_eV": 0.0, "magnetic_order": "none"}, "run_times": {"this_property": ["HSE06 single point with band energies (6 atoms, 144 k-points, bands at 7 k-points): 17 s on 16 vCPUs (AMD EPYC).", "HSE06 single point (6 atoms, 144 k-points): 11 s on 16 vCPUs (AMD EPYC).", "Together these used 7.5 vCPU-minutes."]}}